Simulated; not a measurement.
{"formula": "Sc2CuAu3", "space_group": "P4mm", "property": "Bader charges", "method": {"name": "r²SCAN, with Bader's analysis of the density", "program": "our DFT code", "known_error": "In our tests on over 100 crystals, our DFT code's and VASP's mean charges of an element differed by 0.01 e in the median, and by about 0.3 e at most, in perchlorates, where our DFT code's match a calculation with all the electrons."}, "notes": ["Sites are numbered by element in the order of the structure's list, and are given only where an element's atoms differ by 0.05 e or more.", "A Bader charge is not an oxidation state: in a salt it's usually smaller, and in an alloy it also counts how the atoms share the space.", "Our own script averages the atoms' charges, and gives any maximum of the density on a bond between two like atoms of a non-metal or metalloid to those atoms.", "Electrons between the atoms, as in an electride, count as an atom's unless the density has a maximum there.", "The values leave out spin–orbit coupling."], "values": {"mean_charges_e": {"Sc": 1.67, "Cu": -0.3, "Au": -1.01}, "charges_of_unlike_sites_e": {"Au1": -1.02, "Au2": -1.11, "Au3": -0.91}, "mean_basin_volumes_Å3": {"Sc": 10.3, "Cu": 15.7, "Au": 22.9}}, "structure": {"cell": {"a": 3.489, "c": 8.633}, "sites": [["Sc", "1a", 0, 0, 0], ["Sc", "1b", 0.5, 0.5, 0.4942], ["Cu", "1a", 0, 0, 0.3269], ["Au", "1a", 0, 0, 0.647], ["Au", "1b", 0.5, 0.5, 0.1747], ["Au", "1b", 0.5, 0.5, 0.8363]], "relaxed_in": "r²SCAN", "starting_structure": "a calculated one from the Open Quantum Materials Database"}, "ground_state": {"method": "r²SCAN", "program": "our DFT code", "energy_above_hull_meV_per_atom": 2, "magnetic_order": "none"}, "run_times": {"this_property": ["Our DFT code, r²SCAN single point with Bader charges (6 atoms, 784 k-points): 27 s on 4 vCPUs (AMD EPYC)."]}}